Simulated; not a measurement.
{"formula": "YBi2ScO6", "space_group": "R3", "property": "refractive index and optical absorption", "method": {"name": "r²SCAN with spin–orbit coupling, by independent particles, with the shift that would give HSE06's gap without the coupling, and without excitons, local fields or phonons", "program": "dft", "known_error": "In our tests it missed 15 measured gaps of compounds of Tl, Pb or Bi by 0.4 eV on average, mostly too low, and eight refractive indices were 4% too high."}, "notes": ["Each transition is smeared by 0.1 eV, which limits how well an onset is placed.", "The remaining notes are on the crystal's structure and ground state.", "With spin–orbit coupling a gap in r²SCAN is usually too narrow, so it needn't be nearer the real one than the gap without."], "structure": {"cell": {"a": 5.905, "c": 14.752}, "sites": [["Y", "3a", 0, 0, 0], ["Bi", "3a", 0, 0, 0.2152], ["Bi", "3a", 0, 0, 0.7145], ["Sc", "3a", 0, 0, 0.5038], ["O", "9b", 0.0225, 0.4264, 0.7781], ["O", "9b", 0.0486, 0.7603, 0.6078]], "relaxed_in": "r²SCAN", "starting_structure": "a calculated one from the Alexandria database"}, "values": {"refractive_index_at_long_wavelengths": 2.27, "electronic_permittivity": 5.17, "refractive_index_at_589_nm": 2.37, "refractive_index_at_589_nm_by_polarisation": {"across c": 2.39, "along c": 2.33}, "birefringence_at_long_wavelengths": 0.05, "birefringence_at_589_nm": 0.066, "abbe_number": 17, "onset_of_direct_absorption_at_1_per_μm_eV": 3.88, "onset_above_band_gap_eV": 0.09, "onset_of_direct_absorption_at_10_per_μm_eV": 3.99, "direct_absorption_at_589_nm_per_μm": 0, "efficiency_of_an_ideal_solar_cell_0.5_μm_thick_by_direct_absorption_percent": 0.1}, "ground_state": {"method": "r²SCAN", "program": "dft", "energy_above_hull_meV_per_atom": 65, "magnetic_order": "none"}, "notes_on_the_results": {"notes": ["Every transition is moved up by 0.68 eV, which without the coupling would make the least direct gap 4.39 eV, as in HSE06. The coupling narrows r²SCAN's least direct gap by 0.51 eV, to 3.20 eV, which the shift makes 3.88 eV. It narrows r²SCAN's band gap by 0.47 eV, and the same change turns the 4.25 eV in HSE06 into 3.78 eV.", "Up to 11 eV, the mean ε₂, smoothed by 0.1 eV, has peaks of 4.8 at 4.4 eV, 6.6 at 5.8 eV and 6.9 at 7.1 eV.", "Without the coupling, by the same functional and shift, absorption would reach 1 per μm at 4.39 eV, which is 0.14 eV above its band gap of 4.25 eV; the index at 589 nm would be 2.31; the Abbe number would be 21.7; a film's efficiency would be 0.0%.", "The remaining notes are on the crystal's structure and ground state.", "Without spin–orbit coupling, a wide gap in r²SCAN of an oxide of Bi is typically within about 10% of the measured edge of absorption."]}, "run_times": {"this_property": ["r²SCAN single point (10 atoms, 4×4×4 k-mesh): 7 s on 4 vCPUs (AMD EPYC).", "HSE06 single point with band energies (10 atoms, 50 k-points, bands at 3 k-points): 20 s on 16 vCPUs (AMD EPYC).", "r²SCAN+SOC single point with band energies (10 atoms, 4×4×4 k-mesh, with a search for the band edges over many further k-points): 14 s on 16 vCPUs (AMD EPYC).", "r²SCAN+SOC single point with independent-particle optics (10 atoms, 98 k-points, 6,272-point k-mesh for the optics, 172 bands): 10 min on 16 vCPUs (AMD EPYC).", "r²SCAN single point with independent-particle optics (10 atoms, 98 k-points, 6,272-point k-mesh for the optics, 86 bands): 89 s on 16 vCPUs (AMD EPYC).", "r²SCAN single point with independent-particle optics (10 atoms, 5×5×5 k-mesh, 86 bands, k·p interpolation between the k-points): 41 s on 4 vCPUs (AMD EPYC).", "Together these used 3.3 vCPU-hours."]}}